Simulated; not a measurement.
{"formula": "RbTlTcBr6", "space_group": "C2/c", "property": "orbital make-up of the electronic states", "method": {"name": "r²SCAN+rVV10, with Löwdin's projections of the states", "program": "our DFT code", "known_error": "In our tests on 61 crystals, our DFT code and VASP agreed within 0.05 eV on a centre and 1 point on a share nine times in ten, but another choice of orbitals often changes a share by 10 to 60% of itself, and typically moves a centre by 0.1 eV, or by 0.3 for an early metal's d and 0.7 for a metal's p."}, "notes": ["Our DFT code projects the states on free atoms' orbitals, made orthogonal by Löwdin's method, and our own script averages over energy, so counts and shares are approximate.", "A shell's centre is the mean energy of the middle 80% of its filled states, over all its element's atoms, and its marks are the means around their 10% and 90% points. Its count includes its share of the bonds, so a formally empty shell has one too.", "Energies are from the valence-band top, and states are counted down to −12 eV, or −17 for Rb 4p, Tl 6s, Tl 6p and Br 4p. A shell may have gaps between its marks, so its centre is a mean and needn't be a level. Weight in a distant band can pull a mark far out, and the centre too.", "The shares of the highest filled and the lowest empty state are means over any states that are degenerate with them. Those within 0.3 eV can differ, since a flatter band nearby can outweigh that state.", "The rest of the states lies in shells that aren't named, such as most elements' outer s, or in no orbital, as between the atoms. Most metals' empty p shells aren't projected on, so their neighbours' counts and shares take in part of that weight.", "These states are calculated without spin–orbit coupling, which would split Br 4p, Rb 4p and Tl 6p.", "The remaining notes are on the crystal's structure and ground state.", "Without a U, the gap in r²SCAN+rVV10 of a compound with moments on an open d shell can be several times too narrow.", "r²SCAN+rVV10 can choose the wrong magnetic order, or give one to a crystal that really has none."], "structure": {"cell": {"a": 7.505, "b": 14.271, "c": 12.023, "beta": 91.87}, "sites": [["Rb", "4a", 0, 0, 0], ["Tl", "4e", 0, 0.3509, 0.25], ["Tc", "4e", 0, 0.6761, 0.25], ["Br", "8f", 0.1157, 0.4493, 0.6241], ["Br", "8f", 0.1235, 0.2008, 0.6239], ["Br", "8f", 0.2113, 0.1779, 0.137]], "relaxed_in": "r²SCAN+rVV10", "starting_structure": "a calculated one from the Alexandria database"}, "values": {"filled_shells": {"Rb 4p": {"electrons_per_atom": 6.0, "centre_eV": -9.8, "lower_mark_eV": -9.8, "upper_mark_eV": -9.8}, "Tl 6s": {"electrons_per_atom": 2.0, "centre_eV": -3.45, "lower_mark_eV": -4.6, "upper_mark_eV": -0.2}, "Tl 6p": {"electrons_per_atom": 0.8, "centre_eV": null, "lower_mark_eV": null, "upper_mark_eV": -0.9}, "Tc 4d": {"electrons_per_atom": 5.3, "centre_eV": -2.82, "lower_mark_eV": -3.9, "upper_mark_eV": -0.4}, "Br 4p": {"electrons_per_atom": 5.4, "centre_eV": -1.83, "lower_mark_eV": -3.8, "upper_mark_eV": -0.5}}, "shares_within_0.3_eV_of_the_valence_band_top_percent": {"Br 4p": 63, "Tc 4d": 20, "Tl 6s": 15, "Tl 6p": 1, "the rest": 1}, "shares_within_0.3_eV_of_the_conduction_band_bottom_percent": {"Tc 4d": 76, "Br 4p": 19, "Tl 6p": 2, "Tl 6s": 1, "the rest": 2}, "shares_of_the_highest_filled_state_percent": {"Br 4p": 61, "Tc 4d": 21, "Tl 6s": 16, "Tl 6p": 1, "the rest": 1}, "shares_of_the_lowest_empty_state_percent": {"Tc 4d": 79, "Br 4p": 16, "Tl 6p": 2, "the rest": 3}}, "ground_state": {"method": "r²SCAN+rVV10", "program": "our DFT code", "energy_above_hull_meV_per_atom": 105, "magnetic_order": "antiferromagnetic"}, "notes_on_the_results": {"notes": ["Part of Tl 6p lies far down, among the s bands, which pull its lower mark down to −14.2 eV, and can pull its centre too, which comes out at −4.13 eV, so neither is given as a value.", "The highest energy at which Rb 4p holds most of the states is −9.74 eV, and the next band begins 5.00 eV above that.", "The remaining notes are on the crystal's structure and ground state.", "The crystal's relaxation began in space group P-31c with 18 atoms in the primitive cell, and didn't keep that symmetry."]}, "run_times": {"this_property": ["Our DFT code, r²SCAN+rVV10 single point with density of states (36 atoms, 36 k-points, 160-point k-mesh for the density of states, spin-polarised): 6.4 min on 16 vCPUs (Intel Xeon)."]}}